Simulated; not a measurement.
{"formula": "RuBe2", "space_group": "P6_3/mmc", "property": "Raman spectrum", "method": {"name": "harmonic modes at Γ, from force constants by displacements in r²SCAN", "program": "The DFT code, with our own scripts for the modes and their symmetries", "known_error": "In our tests on 8 metals, half of 23 measured Raman lines were met within 2.1%, but three were 13 to 15% off."}, "notes": ["The lines' areas aren't calculated.", "Scattering by magnons is left out.", "The k-points can move a metal's low modes far: in our tests a denser mesh raised one by half in one metal, and made a large imaginary one real in another.", "The remaining notes are on the crystal's structure and ground state.", "A real form can lie above another if it is made at high pressure or temperature. DFT can also misrank two forms, as r²SCAN puts rutile above anatase, and hcp Co above bcc."], "caution": "Some of these results are doubtful; see the notes after them.", "values": {"lines_allowed_by_symmetry": 7, "strongest_line_cm-1": null, "strongest_line_percent_of_area": null, "strongest_line_efficiency_1e-9_per_cm_per_sr": null, "total_efficiency_1e-9_per_cm_per_sr": null, "lines": [{"frequency_cm-1": 177, "symmetry": "E1g", "kinetic_energy_and_motion": "Ru 97%"}, {"frequency_cm-1": 196, "symmetry": "E2g", "kinetic_energy_and_motion": "Ru 98%"}, {"frequency_cm-1": 209, "symmetry": "A1g", "kinetic_energy_and_motion": "Ru 100%"}, {"frequency_cm-1": 389, "symmetry": "E2g", "kinetic_energy_and_motion": "Be 98%"}, {"frequency_cm-1": 496, "symmetry": "E1g", "kinetic_energy_and_motion": "Be 97%"}, {"frequency_cm-1": 636, "symmetry": "E2g", "kinetic_energy_and_motion": "Be 100%"}, {"frequency_cm-1": 759, "symmetry": "A1g", "kinetic_energy_and_motion": "Be 100%"}], "optical_modes_by_where_symmetry_allows_them": {"Raman": "2A1g + 2E1g + 3E2g", "infrared": "2A2u + 3E1u", "neither Raman nor infrared": "A2g + 2B1g + B1u + 3B2u + 3E2u"}}, "structure": {"cell": {"a": 4.322, "c": 7.016}, "sites": [["Ru", "4f", "1/3", "2/3", 0.0617], ["Be", "2a", 0, 0, 0], ["Be", "6h", 0.8308, 0.6616, 0.25]], "relaxed_in": "r²SCAN", "starting_structure": "a calculated one from the Materials Project"}, "ground_state": {"method": "r²SCAN", "program": "dft", "energy_above_hull_meV_per_atom": 91, "magnetic_order": "ferromagnetic", "kind_of_order_is_decided_in_this_method": false}, "notes_on_the_results": {"notes": ["In r²SCAN the crystal has no gap, so any laser would be in resonance.", "A separate calculation of its harmonic spectrum, by frozen waves, found no imaginary mode at its own wavevectors.", "The remaining notes are on the crystal's structure and ground state.", "The crystal lies 91 meV per atom above another structure of this formula, one from our own calculations in space group P-62m.", "The magnetic order is undecided, since the lowest states are too close to rank with confidence. DFT often gives a metal weak moments that the real one lacks, so this one's may not be real.", "The ground state leaves out spin–orbit coupling, which is strong on Ru, and can change or remove the moments, and with them the order and any gap."]}, "run_times": {"this_property": ["r²SCAN finite-difference Γ-point phonons with their ground state (12 atoms, 1,008 k-points, spin-polarised): 4.9 min on 16 vCPUs (Intel Xeon)."]}}